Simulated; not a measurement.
{"formula": "Sb2Te3", "space_group": "C2/m", "property": "point defect", "of": {"defect": "N on Te's site", "site": ["Te", "4i", 0.3638, 0, 0.5035]}, "method": {"name": "HSE06 supercell at one k-point, with the atoms held where r²SCAN+rVV10 left them after a search in PBEsol, and corrected for its size", "program": "VASP 6.6.1, with our DFT code for the band gap and the permittivities, our DFT code for the step to the valence-band top, and pydefect 0.10.1 for the correction", "known_error": "Only two deep acceptors' levels were checked, which were 0.06 and 0.13 eV deeper than measured. Any check of this hybrid's levels against measurement, here or in the notes, used r²SCAN's step from the supercell's highest filled level to the valence-band top. None was repeated with the hybrid's own step, which is used here. That step is calculated in our DFT code, and is taken to be the same in VASP."}, "notes": ["Only the nearest neighbours are listed, so longer bonds may be left out.", "The remaining notes are on the crystal's structure and ground state.", "Without spin–orbit coupling, a narrow gap in r²SCAN+rVV10 of a compound of Sb, Te, Hg or Tl can be too wide as well as too narrow.", "With spin–orbit coupling a gap in r²SCAN+rVV10 is usually too narrow, so it needn't be nearer the real one than the gap without."], "caution": "Some of these results are doubtful; see the notes after them.", "values": {"host_band_gap_eV": 0.52, "stable_charges": [1, -1], "further_charges_may_be_stable": true, "transition_levels": [{"charges": "+1/-1", "above_valence_band_eV": null, "below_conduction_band_eV": null}]}, "structure": {"cell": {"a": 15.457, "b": 4.247, "c": 10.175, "beta": 95.4}, "sites": [["Sb", "4i", 0.0185, 0, 0.2855], ["Sb", "4i", 0.2352, 0, 0.6837], ["Te", "4i", 0.1698, 0, 0.1454], ["Te", "4i", 0.3638, 0, 0.5035], ["Te", "4i", 0.427, 0, 0.1381]], "relaxed_in": "r²SCAN+rVV10", "starting_structure": "a calculated one from the Materials Project"}, "ground_state": {"method": "r²SCAN+rVV10", "program": "our DFT code", "energy_above_hull_meV_per_atom": null, "magnetic_order": "none"}, "notes_on_the_results": {"notes": ["Charges from +1 to −1 were calculated, in a supercell of 50 atoms whose images lie 10.2 Å apart. There, at one mean-value k-point, away from Γ, VASP relaxed nine defect structures with PBEsol, and then, with r²SCAN+rVV10, the best at each charge that the defect held. A relaxation stops, often at its first step in the second functional, once it is predicted to gain under 4 meV more in the first or 8 meV in the second, and that gain is counted. One that runs out of steps may have up to 50 meV left. The size correction (after Kumagai and Oba) uses a static permittivity of 17 to 183 by axis, from our DFT code's perturbation theory with r²SCAN. That functional gives this crystal a direct gap of only 0.43 eV, so the permittivity is a rough one, from a coarse k-mesh that avoids the points of high symmetry. Of three sites it is on the one that is lowest at a charge of −1, by 0.17 and 0.58 eV in PBEsol. Its other charges were started only there, and on another site its levels may differ.", "VASP then ran HSE06 on two of the defect's structures and on the perfect cell, with the atoms held. Those are the states that were stable in r²SCAN or might become so, and the hybrid hasn't tested any other charge. The valence-band top is the perfect cell's highest level, moved by HSE06's own step from its k-point to the true top, and the gap of 0.5 eV is HSE06's by our DFT code. These values leave out spin–orbit coupling, which narrows the ground state's gap by 0.11 eV. The step from the perfect cell's highest filled level to the valence-band top is 0.30 eV, by two HSE06 runs in our DFT code on r²SCAN+rVV10's structures: the perfect supercell at its one k-point, and the crystal's own cell on a k-mesh. Having only one k-point shifts that level, usually downwards through the exact exchange, and counting the step from it cancels that error.", "As the Fermi level rises through the gap, the defect's charge goes from +1 to −1. A charge between +1 and −1 may be stable too.", "At a charge of −1, it has 3 Sb at 2.07 to 2.14 Å, where Te had 5 Sb at 2.83 to 3.42 Å (of which 2 Sb are now 4.36 Å away), and lies 1.1 Å off the site. At a charge of +1, it has 3 Sb at 2.06 to 2.14 Å, where Te had 5 Sb at 2.83 to 3.42 Å (of which 2 Sb are now 4.31 Å away), and lies 1.1 Å off the site.", "At a charge of +1 at least one starting structure didn't settle, or rearranged the whole cell, and is left out.", "The level (+1/−1) lies so near the valence-band top that the charge +1 may not be stable.", "With two or more holes, this defect may have a lower structure than the search found, since the atoms around it can then bond or move in more ways than were tried. So the values that this is likeliest to change aren't given, and the others are for the structures that were found."]}, "run_times": {"this_property": ["Our DFT code, r²SCAN single point, 2 runs (10 atoms): 9 s (36 k-points) and 16 s (120 k-points) on 4 vCPUs (AMD EPYC).", "Our DFT code, r²SCAN single point with band energies, 4 runs (10 atoms, 81 k-points): from 7 s (bands at 68 k-points) to 13 s (bands at 132 k-points) on 16 vCPUs (AMD EPYC), summing to 39 s.", "Our DFT code, r²SCAN single point with band energies, 3 runs (10 atoms): from 7 s (60 k-points, bands at 4 k-points) to 18 s (81 k-points, bands at 30 k-points) on 4 vCPUs (AMD EPYC), summing to 38 s.", "Our DFT code, HSE06 single point with band energies (10 atoms, 60 k-points, bands at 11 k-points): 5.7 min on 16 vCPUs (AMD EPYC).", "Our DFT code, r²SCAN DFPT permittivity and Born charges with their ground state (10 atoms, 30 k-points): 2.9 min on 16 vCPUs (AMD EPYC).", "Our DFT code, r²SCAN DFPT Γ-point phonons with their ground state (10 atoms, 30 k-points): 6.9 min on 16 vCPUs (AMD EPYC).", "pydefect, finite-size charge corrections, 10 runs: 2 to 5 s each on 4 vCPUs, summing to 26 s.", "Our DFT code, HSE06 single point of the perfect supercell for the step to the valence-band top (50 atoms, 1 k-point): 23 s on 16 vCPUs (Intel Xeon).", "Our DFT code, HSE06 single point with band edges for the step to the valence-band top (10 atoms, 72 k-points): 1.8 min on 16 vCPUs (Intel Xeon).", "Its runs, timed or not, include those on the perfect crystal, and the semilocal search for the defect's structures."]}}